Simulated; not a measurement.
{"series": "Ions by the loss of NH2 from B(NH2)X, in the gas", "what_changes": "the ligand X", "about": "These values are gathered from the members' own records, and the series may have further members that aren't given here. A pair of members is compared in the methods that have both. The methods disagree on it if two put it in opposite orders, each by more than any stated margin, and it's otherwise too close to tell if one is within that margin. Signs are counted likewise. A percentage is null where the mean size is within the margin. Agreement between methods doesn't show that they're right.", "quantities": [{"quantity": "the threshold at 0 K of dissociative attachment, with the electron on what is lost, in eV", "methods_and_checks": ["A threshold is the least energy that an electron has to bring for the parts at rest, with no barrier or resonance calculated, and a negative one means that the step gives out energy. Single points in PySCF, in a triple-zeta basis with diffuse functions (quadruple zeta for CCSD(T)), on ωB97X-D3(BJ) structures, with a shared spin–orbit shift and, unless the value is vertical, zero-point energy. A member may never have been made. Each ion has the lowest form that any start reached. Other isomers weren't searched for, and may lie lower. Thresholds of attachment aren't checked against measurements."], "members": [{"member": "e⁻ + BH(NH2) → BH + NH2⁻ (X = H)", "ωB97M-V": 4.34, "PBE0-D3(BJ)": 4.8, "r²SCAN-D4": 4.88, "B2GP-PLYP-D3(BJ)": 4.48, "CCSD(T)": 4.17}, {"member": "e⁻ + BMe(NH2) → BMe + NH2⁻ (X = Me)", "ωB97M-V": 3.82, "PBE0-D3(BJ)": 4.28, "r²SCAN-D4": 4.31, "B2GP-PLYP-D3(BJ)": 3.99, "CCSD(T)": 3.71}, {"member": "e⁻ + BF(NH2) → BF + NH2⁻ (X = F)", "ωB97M-V": 2.6, "PBE0-D3(BJ)": 3.08, "r²SCAN-D4": 3.11, "B2GP-PLYP-D3(BJ)": 2.79, "CCSD(T)": 2.49}, {"member": "e⁻ + BCl(NH2) → BCl + NH2⁻ (X = Cl)", "ωB97M-V": 3.31, "PBE0-D3(BJ)": 3.78, "r²SCAN-D4": 3.79, "B2GP-PLYP-D3(BJ)": 3.5, "CCSD(T)": 3.17}, {"member": "e⁻ + B(NH2)2 → B(NH2) + NH2⁻ (X = NH2, amido)", "ωB97M-V": 3.14, "PBE0-D3(BJ)": 3.62, "r²SCAN-D4": 3.63, "B2GP-PLYP-D3(BJ)": 3.33, "CCSD(T)": 3.06}], "agreement": {"margin": 0.05, "all methods": {"on_each_member's_sign": {"agree": 5, "disagree": 0}, "on_each_pair's_order": {"agree": 10, "disagree": 0}}, "PBE0-D3(BJ) against ωB97M-V": {"on_each_member's_sign": {"agree": 5, "disagree": 0}, "on_each_pair's_order": {"agree": 10, "disagree": 0}, "mean_difference": 0.47, "mean_absolute_difference_as_percent_of_the_mean_size": 13.7, "mean_absolute_difference_in_changes_between_members_as_percent_of_their_mean_size": 1.4}, "r²SCAN-D4 against ωB97M-V": {"on_each_member's_sign": {"agree": 5, "disagree": 0}, "on_each_pair's_order": {"agree": 10, "disagree": 0}, "mean_difference": 0.502, "mean_absolute_difference_as_percent_of_the_mean_size": 14.6, "mean_absolute_difference_in_changes_between_members_as_percent_of_their_mean_size": 3.4}, "B2GP-PLYP-D3(BJ) against ωB97M-V": {"on_each_member's_sign": {"agree": 5, "disagree": 0}, "on_each_pair's_order": {"agree": 10, "disagree": 0}, "mean_difference": 0.176, "mean_absolute_difference_as_percent_of_the_mean_size": 5.1, "mean_absolute_difference_in_changes_between_members_as_percent_of_their_mean_size": 2.9}, "CCSD(T) against ωB97M-V": {"on_each_member's_sign": {"agree": 5, "disagree": 0}, "on_each_pair's_order": {"agree": 10, "disagree": 0}, "mean_difference": -0.122, "mean_absolute_difference_as_percent_of_the_mean_size": 3.5, "mean_absolute_difference_in_changes_between_members_as_percent_of_their_mean_size": 5.0}}}, {"quantity": "the threshold at 0 K of dissociative ionisation, in eV", "methods_and_checks": ["A threshold is the least energy that an electron has to bring for the parts at rest, with no barrier or resonance calculated, and a negative one means that the step gives out energy. Single points in PySCF, in a triple-zeta basis with diffuse functions (quadruple zeta for CCSD(T)), on ωB97X-D3(BJ) structures, with a shared spin–orbit shift and, unless the value is vertical, zero-point energy. A member may never have been made. Each ion has the lowest form that any start reached. Other isomers weren't searched for, and may lie lower. The check that follows covers only the members that are marked as within it. On 16 measured thresholds of dissociative ionisation (of halomethanes, three hydrides and three carbonyls), ωB97M-V is off by a mean of 0.25 eV (2.1%), which passes the limit of 3% that was set beforehand, as do its trends."], "members": [{"member": "e⁻ + BH(NH2) → BH⁺ + NH2 + 2 e⁻ (X = H)", "ωB97M-V": 14.75, "PBE0-D3(BJ)": 14.86, "r²SCAN-D4": 14.77, "B2GP-PLYP-D3(BJ)": 14.64, "CCSD(T)": 14.67}, {"member": "e⁻ + BMe(NH2) → BMe⁺ + NH2 + 2 e⁻ (X = Me)", "ωB97M-V": 13.28, "PBE0-D3(BJ)": 13.35, "r²SCAN-D4": 13.2, "B2GP-PLYP-D3(BJ)": 13.25, "CCSD(T)": 13.3}, {"member": "e⁻ + BF(NH2) → BF⁺ + NH2 + 2 e⁻ (X = F)", "ωB97M-V": 14.35, "PBE0-D3(BJ)": 14.47, "r²SCAN-D4": 14.33, "B2GP-PLYP-D3(BJ)": 14.31, "CCSD(T)": 14.33}, {"member": "e⁻ + BCl(NH2) → BCl⁺ + NH2 + 2 e⁻ (X = Cl)", "ωB97M-V": 13.92, "PBE0-D3(BJ)": 14.02, "r²SCAN-D4": 13.87, "B2GP-PLYP-D3(BJ)": 13.88, "CCSD(T)": 13.89}, {"member": "e⁻ + B(NH2)2 → B(NH2)⁺ + NH2 + 2 e⁻ (X = NH2, amido)", "ωB97M-V": 12.85, "PBE0-D3(BJ)": 12.94, "r²SCAN-D4": 12.79, "B2GP-PLYP-D3(BJ)": 12.82, "CCSD(T)": 12.86}], "agreement": {"margin": 0.05, "all methods": {"on_each_member's_sign": {"agree": 5, "disagree": 0}, "on_each_pair's_order": {"agree": 10, "disagree": 0}}, "PBE0-D3(BJ) against ωB97M-V": {"on_each_member's_sign": {"agree": 5, "disagree": 0}, "on_each_pair's_order": {"agree": 10, "disagree": 0}, "mean_difference": 0.098, "mean_absolute_difference_as_percent_of_the_mean_size": 0.7, "mean_absolute_difference_in_changes_between_members_as_percent_of_their_mean_size": 2.5}, "r²SCAN-D4 against ωB97M-V": {"on_each_member's_sign": {"agree": 5, "disagree": 0}, "on_each_pair's_order": {"agree": 10, "disagree": 0}, "mean_difference": -0.038, "mean_absolute_difference_as_percent_of_the_mean_size": 0.3, "mean_absolute_difference_in_changes_between_members_as_percent_of_their_mean_size": 4.9}, "B2GP-PLYP-D3(BJ) against ωB97M-V": {"on_each_member's_sign": {"agree": 5, "disagree": 0}, "on_each_pair's_order": {"agree": 10, "disagree": 0}, "mean_difference": -0.05, "mean_absolute_difference_as_percent_of_the_mean_size": 0.4, "mean_absolute_difference_in_changes_between_members_as_percent_of_their_mean_size": 3.5}, "CCSD(T) against ωB97M-V": {"on_each_member's_sign": {"agree": 5, "disagree": 0}, "on_each_pair's_order": {"agree": 10, "disagree": 0}, "mean_difference": -0.02, "mean_absolute_difference_as_percent_of_the_mean_size": 0.2, "mean_absolute_difference_in_changes_between_members_as_percent_of_their_mean_size": 4.9}}}, {"quantity": "the threshold at 0 K of dissociative attachment, with the electron on what remains, in eV", "methods_and_checks": ["A threshold is the least energy that an electron has to bring for the parts at rest, with no barrier or resonance calculated, and a negative one means that the step gives out energy. Single points in PySCF, in a triple-zeta basis with diffuse functions (quadruple zeta for CCSD(T)), on ωB97X-D3(BJ) structures, with a shared spin–orbit shift and, unless the value is vertical, zero-point energy. A member may never have been made. Each ion has the lowest form that any start reached. Other isomers weren't searched for, and may lie lower. Thresholds of attachment aren't checked against measurements."], "members": [{"member": "e⁻ + BH(NH2) → BH⁻ + NH2 (X = H)", "ωB97M-V": 4.87, "PBE0-D3(BJ)": 4.95, "r²SCAN-D4": 4.89, "B2GP-PLYP-D3(BJ)": 4.98, "CCSD(T)": 4.79}, {"member": "e⁻ + BCl(NH2) → BCl⁻ + NH2 (X = Cl)", "ωB97M-V": 4.11, "PBE0-D3(BJ)": 4.2, "r²SCAN-D4": 4.12, "B2GP-PLYP-D3(BJ)": 4.21, "CCSD(T)": 4.02}], "agreement": {"margin": 0.05, "all methods": {"on_each_member's_sign": {"agree": 2, "disagree": 0}, "on_each_pair's_order": {"agree": 1, "disagree": 0}}, "PBE0-D3(BJ) against ωB97M-V": {"on_each_member's_sign": {"agree": 2, "disagree": 0}, "on_each_pair's_order": {"agree": 1, "disagree": 0}, "mean_difference": 0.085, "mean_absolute_difference_as_percent_of_the_mean_size": 1.9, "mean_absolute_difference_in_changes_between_members_as_percent_of_their_mean_size": 1.3}, "r²SCAN-D4 against ωB97M-V": {"on_each_member's_sign": {"agree": 2, "disagree": 0}, "on_each_pair's_order": {"agree": 1, "disagree": 0}, "mean_difference": 0.015, "mean_absolute_difference_as_percent_of_the_mean_size": 0.3, "mean_absolute_difference_in_changes_between_members_as_percent_of_their_mean_size": 1.3}, "B2GP-PLYP-D3(BJ) against ωB97M-V": {"on_each_member's_sign": {"agree": 2, "disagree": 0}, "on_each_pair's_order": {"agree": 1, "disagree": 0}, "mean_difference": 0.105, "mean_absolute_difference_as_percent_of_the_mean_size": 2.3, "mean_absolute_difference_in_changes_between_members_as_percent_of_their_mean_size": 1.3}, "CCSD(T) against ωB97M-V": {"on_each_member's_sign": {"agree": 2, "disagree": 0}, "on_each_pair's_order": {"agree": 1, "disagree": 0}, "mean_difference": -0.085, "mean_absolute_difference_as_percent_of_the_mean_size": 1.9, "mean_absolute_difference_in_changes_between_members_as_percent_of_their_mean_size": 1.3}}}]}